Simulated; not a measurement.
{"formula": "CaTaRh", "space_group": "P4/nmm", "property": "relaxed structure and formation energy", "method": {"name": "r²SCAN", "program": "dft", "known_error": "On alloys and other crystals with few anions or none in our tests, it missed measured formation enthalpies by 0.05 eV per atom and volumes by 1.5% on average. Its competing phases and elements may have used any of our builds. Put on one zero, their energies agreed within 0.13 meV per atom in nine of ten, but about one magnetic run in fifty ended in another state."}, "notes": ["A learned potential took the relaxation's first steps, and DFT finished it. No distortion of lower symmetry was looked for, except any that an order of spins or orbitals brings, so the crystal may be unstable against one.", "The values with spin–orbit coupling rest on a further run, with no atom moved. All the others leave it out.", "The hull is built from a list of measured and predicted phases of these elements, in the same method. Most of those were relaxed by a learned potential and then loosely by DFT, which in a few left the potential's cell as it was.", "In our tests the cohesive energies of 22 transition metals missed by 0.4 eV per atom on average, and a compound carries its elements' errors in proportion.", "The states at the Fermi level are averaged over about 0.1 eV.", "The formation energy is relative to fcc Ca, bcc Ta and fcc Rh.", "Our list of phases has no other structure of this formula, so none was compared."], "structure": {"origin_choice": 2, "cell": {"a": 4.466, "c": 7.008}, "sites": [["Ca", "2c", 0.25, 0.25, 0.3609], ["Ta", "2a", 0.75, 0.25, 0], ["Rh", "2c", 0.25, 0.25, 0.8255]], "relaxed_in": "r²SCAN", "before_relaxation": {"source": "a calculated one from the Alexandria database", "space_group": "P4/nmm", "origin_choice": 2, "cell": {"a": 4.495, "c": 7.002}, "sites": [["Ca", "2c", 0.25, 0.25, 0.3606], ["Ta", "2a", 0.75, 0.25, 0], ["Rh", "2c", 0.25, 0.25, 0.8234]]}}, "values": {"formation_energy_eV_per_atom": -0.328, "energy_above_hull_meV_per_atom": 70, "cohesive_energy_eV_per_atom": 5.49, "band_gap_eV": 0.0, "states_at_fermi_level_per_eV_per_atom": 0.56, "unenhanced_sommerfeld_coefficient_mJ_per_K2_per_mol_of_atoms": 1.33, "density_g_per_cm3": 7.7, "volume_Å3_per_atom": 23.3, "magnetic_order": "none", "formation_energy_with_spin_orbit_eV_per_atom": -0.33, "band_gap_with_spin_orbit_eV": 0.0, "states_at_fermi_level_with_spin_orbit_per_eV_per_atom": 0.58, "dimensions_of_bonding": 3, "is_polar": false, "nearest_neighbours_Å": {"Ta–Rh": 2.55, "Ca–Rh": 3.26}, "neighbours": {"Ca": "5 Rh (1 at 3.26 and 4 at 3.42 Å), 4 Ta at 3.37 Å and 4 Ca at 3.71 Å", "Ta": "4 Rh at 2.55 Å, 4 Ta at 3.16 Å and 4 Ca at 3.37 Å", "Rh": "4 Ta at 2.55 Å and 5 Ca (1 at 3.26 and 4 at 3.42 Å)"}, "shortest_distances_of_other_pairs_Å": {"Rh–Rh": 3.99}, "lowest_mixture_of_other_formulas": [{"formula": "Ca3Rh", "space_group": "Pnma", "share_of_atoms": 0.333, "formation_energy_eV_per_atom": -0.305, "structure_is_by_analogy": true}, {"formula": "Ta3Rh", "space_group": "Pm-3n", "share_of_atoms": 0.333, "formation_energy_eV_per_atom": -0.364, "structure_is_by_analogy": true}, {"formula": "CaTaRh2", "space_group": "P4/mmm", "share_of_atoms": 0.333, "formation_energy_eV_per_atom": -0.525, "structure_is_from": "Alexandria"}], "energy_above_that_mixture_meV_per_atom": 70}, "notes_on_the_results": {"notes": ["No lower state came from starting with parallel or opposed spins."]}, "run_times": {"relaxation_and_ground_state": ["The learned potential PET-MAD, first guess at the structure, which DFT may not use (6 atoms): 14 s on 4 vCPUs (AMD EPYC).", "r²SCAN single point, 12 runs: from 7 s (6 atoms, 216 k-points, light settings) to 28 s (12 atoms, 108 k-points, spin-polarised, light settings) on 4 vCPUs (AMD EPYC), summing to 3.0 min.", "r²SCAN relaxation (6 atoms, 294 k-points, 6 steps): 16 s on 4 vCPUs (AMD EPYC).", "r²SCAN single point with band energies (6 atoms, 384 k-points, bands at 160 k-points): 13 s on 4 vCPUs (AMD EPYC).", "r²SCAN single point with density of states (6 atoms, 128 k-points, 1,024-point k-mesh for the density of states): 12 s on 4 vCPUs (AMD EPYC).", "r²SCAN+SOC single point with density of states (6 atoms, 128 k-points, 1,024-point k-mesh for the density of states): 13 s on 16 vCPUs (AMD EPYC).", "Together these used 19 vCPU-minutes."]}}